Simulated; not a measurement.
{"formula": "YCuAl11", "space_group": "C2/m", "property": "relaxed structure and formation energy", "method": {"name": "r²SCAN", "program": "dft", "known_error": "On alloys and other crystals with few anions or none in our tests, it missed measured formation enthalpies by 0.05 eV per atom and volumes by 1.5% on average. Its competing phases and elements may have used any of our builds. Put on one zero, their energies agreed within 0.13 meV per atom in nine of ten, but about one magnetic run in fifty ended in another state."}, "notes": ["A learned potential took the relaxation's first steps, and DFT finished it. No distortion of lower symmetry was looked for, except any that an order of spins or orbitals brings, so the crystal may be unstable against one.", "The hull is built from a list of measured and predicted phases of these elements, in the same method. Most of those were relaxed by a learned potential and then loosely by DFT, which in a few left the potential's cell as it was.", "In our tests the cohesive energies of 22 transition metals missed by 0.4 eV per atom on average, and a compound carries its elements' errors in proportion.", "The states at the Fermi level are averaged over about 0.1 eV.", "A label such as Al1 counts that element's sites, in the structure's order.", "The formation energy is relative to hcp Y (ferromagnetic in r²SCAN, unlike the real metal; the moments lower that metal by about 40 meV per Y atom), fcc Cu and fcc Al.", "Our list of phases has no other structure of this formula, so none was compared."], "structure": {"cell": {"a": 5.195, "b": 12.693, "c": 7.014, "beta": 109.56}, "sites": [["Y", "2a", 0, 0, 0], ["Cu", "2d", 0, 0.5, 0.5], ["Al", "2c", 0, 0, 0.5], ["Al", "4e", 0.25, 0.25, 0], ["Al", "8j", 0.1046, 0.3922, 0.2256], ["Al", "8j", 0.1717, 0.1762, 0.355]], "relaxed_in": "r²SCAN", "before_relaxation": {"source": "a calculated one from the Alexandria database", "space_group": "C2/m", "cell": {"a": 5.235, "b": 12.607, "c": 7.164, "beta": 108.29}, "sites": [["Y", "2a", 0, 0, 0], ["Cu", "2d", 0, 0.5, 0.5], ["Al", "2c", 0, 0, 0.5], ["Al", "4e", 0.25, 0.25, 0], ["Al", "8j", 0.1044, 0.3924, 0.2253], ["Al", "8j", 0.1699, 0.1764, 0.3541]]}}, "values": {"formation_energy_eV_per_atom": -0.119, "energy_above_hull_meV_per_atom": 73, "cohesive_energy_eV_per_atom": 3.78, "band_gap_eV": 0.0, "states_at_fermi_level_per_eV_per_atom": 0.43, "unenhanced_sommerfeld_coefficient_mJ_per_K2_per_mol_of_atoms": 1.02, "density_g_per_cm3": 3.42, "volume_Å3_per_atom": 16.76, "magnetic_order": "none", "dimensions_of_bonding": 3, "is_polar": false, "nearest_neighbours_Å": {"Cu–Al": 2.56, "Al–Al": 2.6, "Y–Al": 3.24}, "neighbours": {"Y": "18 Al at 3.24 to 3.51 Å and 2 Cu at 3.60 Å", "Cu": "10 Al (4 at 2.56, 2 at 2.60 and 4 at 2.79 Å) and 2 Y at 3.60 Å [icosahedron]", "Al1": "2 Cu at 2.60 Å, 8 Al (4 at 2.67 and 4 at 2.73 Å) and 2 Y at 3.51 Å [icosahedron]", "Al2": "10 Al at 2.60 to 2.87 Å and 2 Y at 3.43 Å [icosahedron]", "Al3": "1 Cu at 2.56 Å, 9 Al at 2.67 to 2.98 Å and 2 Y at 3.28 and 3.30 Å [distorted icosahedron]", "Al4": "11 Al at 2.68 to 3.20 Å, 1 Cu at 2.79 Å and 1 Y at 3.24 Å"}, "lowest_mixture_of_other_formulas": [{"formula": "Al", "share_of_atoms": 0.519}, {"formula": "YCu4Al8", "space_group": "I4/mmm", "share_of_atoms": 0.25, "formation_energy_eV_per_atom": -0.339, "structure_is_from": "the Materials Project"}, {"formula": "YAl3", "space_group": "P6_3/mmc", "share_of_atoms": 0.231, "formation_energy_eV_per_atom": -0.468, "structure_is_from": "the Materials Project"}], "energy_above_that_mixture_meV_per_atom": 73}, "notes_on_the_results": {"notes": ["No moments survive from a start with parallel spins."]}, "run_times": {"relaxation_and_ground_state": ["The learned potential PET-MAD, first guess at the structure, which DFT may not use (13 atoms): 18 s on 4 vCPUs (AMD EPYC).", "r²SCAN single point, 2 runs (13 atoms): 10 s (160 k-points, light settings) and 12 s (48 k-points, spin-polarised) on 4 vCPUs (AMD EPYC).", "r²SCAN single point, 2 runs (13 atoms): 7 s (160 k-points, spin-polarised, light settings) and 10 s (450 k-points) on 16 vCPUs (AMD EPYC).", "r²SCAN relaxation, 2 runs (13 atoms): 15 s (450 k-points, 6 steps) and 18 s (192 k-points, 5 steps) on 16 vCPUs.", "r²SCAN single point with band energies (13 atoms, 240 k-points, bands at 330 k-points): 25 s on 16 vCPUs (Intel Xeon).", "Together these used 23 vCPU-minutes."]}}